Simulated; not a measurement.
{"formula": "ScHf2", "space_group": "C2/c", "property": "electric field gradients and quadrupole couplings", "method": {"name": "r²SCAN", "program": "dft", "known_error": "In our tests on 74 crystals, 83 quadrupole couplings of various elements lay typically 10% from the measured ones, and within 25% four times in five, though small ones can be far off."}, "notes": ["The gradients are for atoms at rest. Vzz is the tensor's principal value of largest size. A coupling is the size of eQVzz/h, for the isotope's tabulated quadrupole moment Q (Stone, IAEA, INDC(NDS)-0833, 2021).", "Spin–orbit coupling is left out, which can move the gradients at and beside Hf. In our tests it moved some heavy elements' by next to nothing, and Bi's in Bi₂Se₃ by over half."], "caution": "Some of these results are doubtful; see the notes after them.", "values": {"sites": {"Sc": {"Vzz_1e21_V_per_m2": 2.67, "asymmetry": 0.19, "Vzz_axis": "at 49° to its shortest bond (to Hf)", "isotope": "45Sc", "quadrupole_coupling_size_MHz": 14.2, "highest_NQR_line_MHz": 3.03}, "Hf": {"Vzz_1e21_V_per_m2": 11.7, "asymmetry": 0.13, "isotope": "177Hf", "quadrupole_coupling_size_MHz": 953, "highest_NQR_line_MHz": 204}}}, "structure": {"cell": {"a": 9.699, "b": 5.605, "c": 5.968, "beta": 122.42}, "sites": [["Sc", "4e", 0, 0.0887, 0.25], ["Hf", "8f", 0.1653, 0.4212, 0.7562]], "relaxed_in": "r²SCAN", "starting_structure": "a calculated one from the Alexandria database"}, "ground_state": {"method": "r²SCAN", "program": "dft", "energy_above_hull_meV_per_atom": 9, "magnetic_order": "none"}, "notes_on_the_results": {"notes": ["At Hf, a coarser mesh of k-points may change the gradient by up to a quarter, or by 0.04 × 10²¹ V/m² where it is small."]}, "run_times": {"this_property": ["r²SCAN single point with electric field gradients, 2 runs (6 atoms): 15 s (1,485 k-points) and 31 s (3,150 k-points) on 16 vCPUs (AMD EPYC)."]}}